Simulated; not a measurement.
{"formula": "AgTe2Se4", "space_group": "P-1", "property": "plasma frequency and Fermi velocity", "method": {"name": "r²SCAN+rVV10", "program": "The DFT code and BoltzTraP2 26.3.1", "known_error": "In our tests on 28 metals, its plasma frequencies missed the measured ones by 13% in the median and were mostly too high, most of all in the magnets Fe and FeSn, at 1.7 and 2.6 times the measured."}, "notes": ["BoltzTraP2 interpolated the bands from 568 irreducible k-points. The sums over the Fermi surface are at 300 K, without spin–orbit coupling. The plasma frequency is Drude's, unscreened. All electrons are taken to have one mean free path λ, which isn't calculated. Correlations that make electrons heavier are left out."], "values": {"plasma_frequency_eV": 2.94, "rms_fermi_velocity_1e5_m_per_s": 4.86, "resistivity_times_mean_free_path_1e-16_ohm_m2": 30.3, "lowest_plasma_frequency_eV": 2.41, "highest_plasma_frequency_eV": 3.42, "resistivity_times_mean_free_path_along_best_axis_1e-16_ohm_m2": 22.3, "resistivity_times_mean_free_path_along_worst_axis_1e-16_ohm_m2": 40.8}, "structure": {"cell": {"a": 4.094, "b": 6.833, "c": 7.122, "alpha": 71.03, "beta": 84.17, "gamma": 88.77}, "sites": [["Ag", "1a", 0, 0, 0], ["Te", "1e", 0.5, 0.5, 0], ["Te", "1g", 0, 0.5, 0.5], ["Se", "2i", 0.0303, 0.7393, 0.7496], ["Se", "2i", 0.4412, 0.7758, 0.2198]], "relaxed_in": "r²SCAN+rVV10", "starting_structure": "a calculated one from the Alexandria database"}, "ground_state": {"method": "r²SCAN+rVV10", "program": "dft", "energy_above_hull_meV_per_atom": 65, "magnetic_order": "none"}, "notes_on_the_results": {"notes": ["The plasma frequency is 3.42 eV at 8° from [101], 2.89 at 22° from [11−1] and 2.41 at 7° from [1−10], with a root mean square of 2.94. On their own k-mesh, these sums have 0.37 states per eV and atom at the Fermi level.", "The resistivity times λ is 22.3 × 10⁻¹⁶ Ω m² at 6° from [101], 33.5 at 21° from [11−1] and 40.8 at 6° from [1−10], with a harmonic mean of 30.3."]}, "run_times": {"this_property": ["r²SCAN+rVV10 single point with band energies, 3 runs (7 atoms, 240 k-points): from 17 s (bands at 211 k-points) to 21 s (bands at 568 k-points) on 16 vCPUs (AMD EPYC), summing to 58 s.", "BoltzTraP2, band interpolation and Boltzmann transport, 2 runs (7 atoms, 4 bands): 3 s (211 irreducible k-points) and 3 s (568 irreducible k-points) on 4 vCPUs (AMD EPYC).", "Together these used 16 vCPU-minutes."]}}